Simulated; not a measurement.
{"material": "amorphous SiO₂/largely crystalline HfO₂ with an oxide layer of 50% Be and 50% V", "family": "dipole layers between amorphous silica and largely crystalline hafnia", "design": {"dopant": "V", "codopant": "Be", "share": 50}, "added_cations_1e14_per_cm2": {"Be": 3.63, "V": 3.63}, "method": "Learned potentials made this structure. NEP89 quenched the two films, and PET-MAD relaxed them, and then, with every mass set to 25 u, melted the middle of the stack at 5000 K, held it at 3200 K for 4.5 ps, cooled it to 1400 K in 9 ps and then to 100 K, and relaxed it. r²SCAN at 500 eV (PAW, Γ point, dipole correction) then relaxed it for up to 12 steps, towards 0.12 eV/Å. Atoms tagged 0 stayed where the potentials put them, and those tagged 2 moved as one body. The undoped stacks' and crystalline oxides' values were calculated beforehand in the DFT code, with the same PAW files. A threshold shift is the vacuum step of a blank, which is the same stack with a layer of HfO₂, less this stack's.", "check_against_measurements": "This method missed its check: for six elements, differences between mean shifts were 0.32 V off, where 0.25 was allowed and predicting no change gives 0.44. That supports a large change's direction, and not its size. The other quantities are unchecked. No measured shift was compared for Be. No measured shift was compared for V.", "limits": "There is no silicon channel, gate metal or fixed charge, and the layer was put at the interface by hand. The potentials have no explicit long-range electrostatics. PET-MAD's energies favour large dipoles more than r²SCAN's do, so it probably exaggerates differences between layers. The slab's free faces can set its gap. The melt's height is fixed by an assumed volume for each oxide, which the added thickness mostly repeats.", "note": "This is one small glass. Its step scatters from glass to glass by 0.6 to 1.2 V, depending on the layer, so only the mean of many is a prediction. A state's shares are as the DFT code divides it among the atoms, and another division would give other shares.", "zero_of_the_shifts": "The blank only adds HfO₂ to HfO₂, which should shift nothing, yet its vacuum step lies 0.26 ± 0.05 V from that of the stack with no layer, for an unknown cause. So the zero of these shifts is unsure by about that much, and those from the blank were mostly more negative than the measured ones.", "threshold_shift_of_all_cells_V": {"mean": 0.004, "standard_error": 0.084, "cells": 123, "mean_from_the_stack_with_no_layer": 0.261}, "r2SCAN": {"vacuum_step_hafnia_less_silica_eV": -1.256, "slab_gap_eV": 1.961, "highest_filled_state_shares": {"O": 0.95, "Si": 0.0, "Hf": 0.05, "V": 0.0, "Be": 0.0}, "lowest_empty_state_shares": {"O": 0.28, "Si": 0.01, "Hf": 0.0, "V": 0.71, "Be": 0.0}, "threshold_shift_V": 0.482, "largest_force_left_eV_per_angstrom": 0.101, "dopants": {"Be": {"effective_coordination_number": 2.9, "oxygen_bond_angstrom": 1.531, "share_of_its_oxygens_on_Si": 0.33, "share_of_its_oxygens_on_Hf": 0.5}, "V": {"effective_coordination_number": 3.64, "oxygen_bond_angstrom": 1.696, "share_of_its_oxygens_on_Si": 0.29, "share_of_its_oxygens_on_Hf": 0.29}}, "Si_O_Si_bridges": 44, "oxygens_on_one_Si": 8, "O_O_bonds": 0}, "structure_from_the_learned_potentials": {"cell_angstrom": [10.5, 10.5, 29.0], "elements": "O O O O O O Si O O O O Si O Si O O O O O O Si Si O O O Si O O Si Si O O Si O O O Si Si O O O Si O Si O Si O O O O O Si Si Si O O Si Si O Si O Si O Si O O O Si O O O Si O O O Hf O O O Hf Hf Hf O O O Hf Hf O O O O O O O O O O O Hf O O Hf O Hf O Hf O O Hf Hf O O Hf O O Hf Hf Hf O O O O O Hf Hf Hf O O O O O O Hf O O O Hf Hf O O Hf Hf O O O V Be O V Be V O O O O O O O O Be V Be O O O O", "tags": "1000110101101101010001000110101111010011010010111001100011011011001000101211222212112122121222211111122121122121211221122221211112122112111222121111111111111111111111", "positions_angstrom": [[0.066, 5.716, 13.308], [0.661, 9.747, 8.332], [6.392, 0.08, 6.067], [7.056, 6.276, 7.957], [9.381, 1.846, 11.805], [6.691, 4.433, 10.068], [3.548, 4.322, 8.579], [1.426, 2.023, 12.553], [1.014, 5.761, 5.709], [1.165, 9.778, 11.046], [7.373, 5.468, 12.546], [2.032, 4.522, 6.008], [4.085, 7.634, 11.243], [7.623, 8.934, 9.756], [0.21, 8.219, 6.214], [8.573, 2.068, 9.549], [8.786, 9.761, 7.057], [3.493, 5.539, 9.621], [6.623, 9.384, 8.481], [3.448, 2.837, 9.226], [7.683, 5.137, 8.888], [5.494, 8.301, 11.793], [4.848, 4.446, 7.609], [6.923, 8.059, 6.131], [3.56, 4.6, 5.356], [9.86, 6.792, 9.522], [6.646, 1.545, 11.247], [0.083, 6.417, 8.12], [1.433, 0.036, 9.598], [8.781, 2.547, 8.081], [6.679, 8.015, 10.687], [2.366, 5.669, 12.003], [0.79, 9.632, 12.639], [0.656, 0.024, 16.04], [0.452, 0.403, 5.954], [0.42, 4.0, 11.246], [10.4, 6.648, 6.51], [6.131, 1.59, 6.634], [0.406, 6.655, 10.737], [10.49, 7.664, 15.487], [1.228, 3.154, 5.559], [0.768, 5.498, 11.837], [7.602, 1.926, 7.194], [0.953, 1.858, 6.52], [8.539, 7.357, 13.834], [5.069, 4.354, 6.003], [8.762, 5.705, 9.922], [8.285, 10.173, 10.57], [5.998, 3.369, 12.781], [2.431, 1.623, 7.129], [10.278, 2.245, 7.574], [0.34, 2.384, 11.338], [8.152, 1.259, 10.87], [3.51, 1.493, 8.322], [5.62, 2.829, 5.682], [5.017, 1.381, 7.788], [7.1, 6.589, 13.727], [6.331, 4.589, 11.675], [8.871, 6.285, 6.024], [3.665, 6.073, 11.136], [0.888, 1.551, 10.016], [7.275, 6.494, 6.365], [4.883, 5.26, 11.754], [10.131, 7.169, 13.963], [2.263, 4.556, 7.62], [8.531, 4.134, 7.949], [8.991, 8.148, 9.326], [10.399, 9.663, 6.886], [6.222, 5.468, 5.61], [3.064, 0.186, 9.131], [0.568, 8.098, 13.003], [7.186, 9.444, 6.946], [7.718, 9.188, 19.627], [4.187, 10.197, 23.632], [5.982, 1.398, 17.916], [9.417, 8.022, 19.547], [9.423, 2.55, 21.63], [7.683, 7.757, 23.586], [7.689, 10.2, 23.634], [5.934, 3.798, 23.214], [5.963, 2.823, 19.412], [7.686, 1.14, 22.109], [7.684, 1.398, 19.841], [3.964, 3.904, 19.334], [4.184, 2.504, 23.581], [0.636, 0.03, 18.252], [4.189, 6.384, 22.108], [9.436, 0.02, 21.82], [2.489, 6.12, 18.533], [4.183, 4.948, 23.64], [9.507, 1.26, 18.067], [2.429, 2.544, 21.629], [0.689, 4.944, 23.644], [9.431, 7.798, 21.629], [5.938, 0.021, 21.817], [7.732, 6.65, 19.977], [6.437, 6.788, 17.779], [4.314, 5.828, 16.666], [2.511, 2.496, 19.566], [9.481, 9.161, 17.75], [0.938, 3.787, 19.343], [5.938, 9.049, 23.206], [5.932, 2.548, 21.626], [2.148, 9.123, 15.679], [7.684, 4.949, 23.644], [9.443, 2.704, 19.492], [3.731, 10.06, 16.187], [0.679, 2.502, 23.585], [9.433, 3.799, 23.219], [4.384, 0.115, 17.998], [5.938, 5.268, 21.824], [4.276, 1.379, 19.932], [7.686, 6.388, 22.114], [4.37, 6.594, 19.967], [3.759, 1.926, 14.196], [2.44, 9.046, 23.207], [0.69, 6.382, 22.112], [7.689, 0.121, 18.069], [9.484, 6.71, 17.825], [2.445, 7.793, 21.622], [7.678, 2.506, 23.587], [4.193, 7.755, 23.58], [9.437, 5.272, 21.832], [2.385, 7.892, 19.479], [4.186, 1.135, 22.107], [7.74, 5.257, 18.437], [0.5, 6.584, 19.936], [4.054, 9.07, 19.322], [0.665, 1.356, 19.997], [0.694, 7.752, 23.579], [7.751, 3.899, 19.946], [2.437, 5.266, 21.822], [9.437, 9.051, 23.212], [6.235, 4.143, 17.96], [6.035, 9.394, 17.816], [0.687, 10.193, 23.637], [5.984, 7.991, 19.346], [0.611, 5.357, 18.163], [9.396, 4.15, 17.986], [2.434, 0.018, 21.818], [0.685, 1.134, 22.111], [2.435, 3.798, 23.214], [1.82, 8.726, 17.615], [5.938, 7.797, 21.622], [0.668, 9.157, 19.782], [2.889, 1.196, 12.947], [9.731, 7.906, 16.813], [3.711, 4.659, 14.368], [3.024, 5.706, 15.616], [5.838, 6.228, 16.448], [9.678, 0.588, 15.089], [2.742, 7.282, 15.03], [6.621, 6.051, 15.158], [9.741, 2.161, 15.022], [5.763, 3.153, 15.463], [8.263, 0.144, 15.95], [1.6, 5.081, 16.359], [3.885, 1.331, 11.657], [5.309, 9.843, 12.034], [5.429, 0.745, 11.586], [4.92, 3.366, 14.17], [3.776, 5.428, 19.091], [2.434, 1.08, 18.099], [5.957, 7.595, 13.175], [10.096, 10.397, 13.415], [2.203, 10.064, 13.476]]}, "structure_after_r2SCAN": {"cell_angstrom": [10.5, 10.5, 29.0], "elements": "O O O O O O Si O O O O Si O Si O O O O O O Si Si O O O Si O O Si Si O O Si O O O Si Si O O O Si O Si O Si O O O O O Si Si Si O O Si Si O Si O Si O Si O O O Si O O O Si O O O Hf O O O Hf Hf Hf O O O Hf Hf O O O O O O O O O O O Hf O O Hf O Hf O Hf O O Hf Hf O O Hf O O Hf Hf Hf O O O O O Hf Hf Hf O O O O O O Hf O O O Hf Hf O O Hf Hf O O O V Be O V Be V O O O O O O O O Be V Be O O O O", "tags": "1000110101101101010001000110101111010011010010111001100011011011001000101211222212112122121222211111122121122121211221122221211112122112111222121111111111111111111111", "positions_angstrom": [[0.128, 5.584, 13.172], [0.661, 9.747, 8.332], [6.392, 0.08, 6.067], [7.056, 6.276, 7.957], [9.47, 1.737, 11.83], [6.708, 4.373, 9.999], [3.548, 4.322, 8.579], [1.583, 1.963, 12.476], [1.014, 5.761, 5.709], [1.341, 9.656, 10.967], [7.497, 5.544, 12.322], [2.032, 4.522, 6.008], [4.203, 7.477, 11.362], [7.661, 8.918, 9.727], [0.21, 8.219, 6.214], [8.62, 2.093, 9.571], [8.786, 9.761, 7.057], [3.555, 5.539, 9.617], [6.623, 9.384, 8.481], [3.448, 2.837, 9.226], [7.683, 5.137, 8.888], [5.58, 8.242, 11.83], [4.848, 4.446, 7.609], [6.923, 8.059, 6.131], [3.56, 4.6, 5.356], [9.877, 6.758, 9.522], [6.729, 1.422, 11.232], [0.083, 6.417, 8.12], [1.468, -0.018, 9.566], [8.781, 2.547, 8.081], [6.724, 8.02, 10.678], [2.442, 5.492, 11.975], [1.16, 9.474, 12.568], [1.436, -0.197, 15.89], [0.452, 0.403, 5.954], [0.477, 3.89, 11.136], [10.4, 6.648, 6.51], [6.131, 1.59, 6.634], [0.484, 6.558, 10.674], [10.71, 7.399, 15.286], [1.228, 3.154, 5.559], [0.851, 5.369, 11.734], [7.602, 1.926, 7.194], [0.953, 1.858, 6.52], [8.839, 7.477, 13.417], [5.069, 4.354, 6.003], [8.766, 5.691, 9.923], [8.392, 10.143, 10.49], [6.418, 3.313, 12.736], [2.431, 1.623, 7.129], [10.278, 2.245, 7.574], [0.412, 2.288, 11.32], [8.246, 1.208, 10.856], [3.51, 1.493, 8.322], [5.62, 2.829, 5.682], [5.017, 1.381, 7.788], [7.441, 6.644, 13.53], [6.46, 4.546, 11.612], [8.871, 6.285, 6.024], [3.762, 5.936, 11.168], [0.888, 1.459, 9.992], [7.275, 6.494, 6.365], [4.94, 5.023, 11.737], [10.37, 7.088, 13.766], [2.263, 4.556, 7.62], [8.531, 4.134, 7.949], [9.009, 8.106, 9.297], [10.399, 9.663, 6.886], [6.222, 5.468, 5.61], [3.064, 0.186, 9.131], [0.972, 7.937, 12.904], [7.186, 9.444, 6.946], [8.575, 8.824, 19.523], [5.087, 9.818, 23.457], [6.844, 1.067, 17.778], [10.271, 7.667, 19.408], [10.323, 2.171, 21.456], [8.583, 7.378, 23.412], [8.589, 9.82, 23.46], [6.834, 3.419, 23.04], [6.817, 2.484, 19.256], [8.586, 0.76, 21.934], [8.578, 1.041, 19.7], [4.832, 3.53, 19.221], [5.084, 2.125, 23.407], [1.492, -0.312, 18.098], [5.089, 6.005, 21.934], [10.336, -0.359, 21.646], [3.355, 5.708, 18.429], [5.083, 4.568, 23.465], [10.378, 0.941, 17.903], [3.329, 2.165, 21.454], [1.589, 4.565, 23.469], [10.331, 7.419, 21.454], [6.838, -0.358, 21.642], [8.604, 6.277, 19.816], [7.296, 6.48, 17.635], [4.988, 6.131, 16.416], [3.375, 2.122, 19.397], [10.298, 8.857, 17.638], [1.817, 3.402, 19.108], [6.838, 8.67, 23.032], [6.832, 2.168, 21.451], [3.026, 9.073, 15.479], [8.584, 4.57, 23.469], [10.324, 2.371, 19.318], [4.668, 9.876, 15.96], [1.579, 2.123, 23.41], [10.333, 3.42, 23.044], [5.266, -0.218, 17.843], [6.838, 4.889, 21.65], [5.146, 0.998, 19.754], [8.586, 6.008, 21.939], [5.269, 6.22, 19.807], [3.998, 1.888, 14.077], [3.34, 8.667, 23.032], [1.59, 6.002, 21.937], [8.539, -0.217, 17.979], [10.305, 6.385, 17.707], [3.345, 7.414, 21.447], [8.578, 2.127, 23.412], [5.093, 7.376, 23.405], [10.337, 4.893, 21.657], [3.264, 7.54, 19.28], [5.086, 0.756, 21.932], [8.571, 4.904, 18.254], [1.366, 6.219, 19.764], [4.912, 8.707, 19.155], [1.549, 0.982, 19.826], [1.594, 7.373, 23.404], [8.613, 3.538, 19.759], [3.338, 4.887, 21.647], [10.337, 8.672, 23.037], [7.037, 3.82, 17.812], [6.898, 9.059, 17.695], [1.587, 9.814, 23.463], [6.846, 7.646, 19.223], [1.44, 5.04, 18.016], [10.25, 3.821, 17.822], [3.334, -0.361, 21.643], [1.585, 0.755, 21.937], [3.335, 3.419, 23.04], [2.722, 8.438, 17.363], [6.839, 7.418, 21.447], [1.569, 8.776, 19.591], [3.093, 1.204, 12.815], [10.359, 7.594, 16.703], [4.365, 4.606, 14.305], [3.702, 5.794, 15.404], [6.574, 6.22, 16.298], [10.36, 0.405, 15.088], [3.282, 7.256, 14.636], [7.266, 6.021, 14.983], [10.401, 1.982, 15.021], [6.18, 2.838, 15.384], [8.949, -0.098, 15.893], [2.329, 5.112, 16.161], [4.044, 1.355, 11.5], [5.297, 9.776, 12.048], [5.513, 0.635, 11.519], [5.344, 3.164, 14.106], [4.627, 5.046, 19.008], [3.295, 0.723, 17.918], [6.16, 7.589, 13.196], [10.521, 10.266, 13.386], [2.61, 9.994, 13.284]]}, "run_times": ["melt and quench of 2 cells with the learned potential PET-MAD, 64 runs (166 atoms): 1,975 to 5,824 s each on 4 vCPUs (AMD EPYC, Intel Xeon).", "r²SCAN relaxation, 127 runs (166 atoms): 112 to 1,187 s each on 16 vCPUs (AMD EPYC, Intel Xeon).", "HSE06 single point, 4 runs (166 atoms): 580 to 856 s each on 16 vCPUs (AMD EPYC, Intel Xeon)."]}